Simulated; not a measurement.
{"formula": "MnRhSe4", "space_group": "P2/m", "property": "band gap", "method": {"name": "HSE06, without phonons or spin–orbit coupling", "program": "dft", "known_error": "In our tests HSE06 left no gap in two magnets that are measured to have one of about 1 eV or more."}, "notes": ["The calculation keeps the crystal's symmetry, so it could miss a gap that needs orbitals or charges to order, or atoms to pair.", "The remaining notes are on the crystal's structure and ground state.", "Without a U, r²SCAN+rVV10 can turn an insulating sulfide or selenide with moments into a metal, as r²SCAN did GaV₄S₈ in our tests, though most such metals had no gap in HSE06 either.", "r²SCAN+rVV10 can give a metal moments that are too large, or that the real one lacks, and can choose the wrong order."], "structure": {"cell": {"a": 5.287, "b": 3.647, "c": 6.198, "beta": 90.08}, "sites": [["Mn", "1a", 0, 0, 0], ["Rh", "1f", 0, 0.5, 0.5], ["Se", "2m", 0.2552, 0, 0.6623], ["Se", "2n", 0.2531, 0.5, 0.1631]], "relaxed_in": "r²SCAN+rVV10", "starting_structure": "a calculated one from the Alexandria database"}, "values": {"band_gap_eV": 0.0}, "ground_state": {"method": "r²SCAN+rVV10", "program": "dft", "energy_above_hull_meV_per_atom": 52, "band_gap_eV": 0.0, "magnetic_order": "antiferromagnetic"}, "run_times": {"this_property": ["HSE06 single point with band energies, 2 runs (12 atoms, 70 k-points, bands at 7 k-points, spin-polarised): 91 s to 2.0 min each on 16 vCPUs (AMD EPYC).", "PBEsol+U single point, 6 runs (12 atoms, 12 k-points, spin-polarised): 6 to 12 s each on 4 vCPUs (AMD EPYC), summing to 57 s.", "PBEsol+U search for the lowest filling of the orbitals (12 atoms, 12 k-points, spin-polarised, light settings): 7 s on 4 vCPUs (AMD EPYC).", "Together these used 61 vCPU-minutes."]}}